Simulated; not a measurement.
{"formula": "NaI3O8", "space_group": "P-4", "property": "effective masses", "method": {"name": "r²SCAN without spin–orbit coupling or phonons, as the bare bands' conductivity masses, averaged over each edge's carriers at 300 K", "program": "The DFT code and BoltzTraP2 26.3.1", "known_error": "We have no test on bands as narrow as its holes', whose masses depend strongly on the functional, and whose real carriers often hop as small polarons, while in our tests the electrons' masses of 12 semiconductors were 8% off HSE06's."}, "notes": ["A carrier's mass is the harmonic mean over directions.", "The distance to the next band is the least at one k-point, among the states within 0.1 eV of the edge.", "Spin–orbit coupling on its heavy atoms can change the masses markedly.", "The remaining notes are on the crystal's structure and ground state.", "The gap in r²SCAN is typically 20 to 30% too narrow, by our tests."], "caution": "Some of these results are doubtful; see the notes after them.", "structure": {"cell": {"a": 8.15, "c": 5.766}, "sites": [["Na", "1a", 0, 0, 0], ["Na", "1c", 0.5, 0.5, 0], ["I", "2g", 0, 0.5, 0.1059], ["I", "4h", 0.23, 0.2482, 0.613], ["O", "4h", 0.0133, 0.2257, 0.6583], ["O", "4h", 0.0891, 0.7343, 0.1412], ["O", "4h", 0.1675, 0.4472, 0.3017], ["O", "4h", 0.2682, 0.4272, 0.7873]], "relaxed_in": "r²SCAN", "starting_structure": "a calculated one from the Materials Project"}, "values": {"electron_mass_mₑ": 1.5, "electron_masses_by_direction_mₑ": {"in the ab plane": 1.7, "along c": 1.2}, "electron_density_of_states_mass_mₑ": 3.6, "effective_density_of_conduction_states_at_300_K_per_cm3": 1.7e+20, "conduction_bottom_at": "X", "distance_to_the_next_conduction_band_eV": 0.0, "hole_mass_mₑ": 4.0, "hole_masses_by_direction_mₑ": {"in the ab plane": 3.9, "along c": 4.2}, "hole_density_of_states_mass_mₑ": 7.0, "effective_density_of_valence_states_at_300_K_per_cm3": 4.6e+20, "valence_top_at": "R", "distance_to_the_next_valence_band_eV": 0.0}, "ground_state": {"method": "r²SCAN", "program": "dft", "energy_above_hull_meV_per_atom": 0, "magnetic_order": "none"}, "notes_on_the_results": {"notes": ["HSE06 puts the conduction bottom at M, so the electrons' masses may differ from these."]}, "run_times": {"this_property": ["r²SCAN single point with band energies, 5 runs (24 atoms, 24 k-points): from 16 s (bands at 28 k-points) to 78 s (bands at 320 k-points) on 16 vCPUs (AMD EPYC), summing to 4.4 min.", "BoltzTraP2, band interpolation and Boltzmann transport (24 atoms, 8 bands, 480 irreducible k-points): 4 s on 4 vCPUs (Intel Xeon).", "Together these used 71 vCPU-minutes."]}}